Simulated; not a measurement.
{"formula": "TmNi2B2C", "space_group": "I4/mmm", "property": "optical response and colour of a metal", "method": {"name": "r²SCAN", "program": "our DFT code", "known_error": "In our tests on 21 metals, its reflectance near 633 nm missed the measured one by 4 percentage points in the median, but by 19 to 28 in copper, TiN and AuAl₂, and in an earlier test by 38 in VN."}, "notes": ["The spectrum is that of independent particles, without local fields or spin–orbit coupling. The free electrons' damping isn't calculated, but taken as 0.1 eV. The transitions between bands are smeared by 0.1 eV, and their lifetimes, which would smooth peaks and dips, are left out.", "A reflectance is a flat surface's at normal incidence, and the colour is that of its mirror reflection in daylight. They and ε are means over polarisations. The film is free-standing and has that mean ε, and the sunlight is AM1.5G. The sphere is far smaller than the wavelength, and a value for a range is a mean over photon energy. The dip is the lowest clear local minimum from 390 to 750 nm, and its place is only rough.", "The 4f electrons of Tm are held in the core, so every transition from or to them is missing.", "The lowest plasmon is taken as the first energy at which ε₁ rises through zero with an ε₂ under 2, or under 5 if that zero is sharp. The strongest peak of energy loss can lie far higher. Over 8 eV ε₁ often grazes zero, so the plasmon can be many eV wide, and another zero could have counted. Its energy hasn't been tested against measurement.", "The remaining notes are on the crystal's structure and ground state.", "Tm is calculated as trivalent, with its 4f electrons held in the core, so their moment and levels are left out. Its PAW file is pslibrary's, regenerated with an added f projector that was set by agreement with VASP."], "structure": {"cell": {"a": 3.464, "c": 10.494}, "sites": [["Tm", "2a", 0, 0, 0], ["Ni", "4d", 0, 0.5, 0.25], ["B", "4e", 0, 0, 0.3582], ["C", "2b", 0, 0, 0.5]], "relaxed_in": "r²SCAN", "starting_structure": "a calculated one from the Materials Project"}, "values": {"unscreened_plasma_energy_of_free_electrons_eV": 4.77, "least_unscreened_plasma_energy_over_polarisations_eV": 4.6, "polarisation_of_plasmon_and_onset": "none, as they are those of the mean ε", "lowest_plasmon_eV": 19.82, "interband_onset_eV": null, "reflectance_percent": {"450 nm": 50, "550 nm": 49, "633 nm": 53, "650 nm": 54}, "permittivity_at_633_nm": {"ε1": 1.3, "ε2": 18}, "dip_in_reflectance": {"wavelength_nm": 490, "reflectance_percent": 47}, "interband_ε2": {"0.5 eV": 12, "0.75 eV": 16, "1 eV": 23, "1.25 eV": 20, "1.5 eV": 19, "2 eV": 18, "3 eV": 13, "5 eV": 5.4}, "colour_CIELAB": {"L*": 76, "a*": 4, "b*": 0, "C*": 4}, "sunlight_absorbed_by_an_opaque_piece_percent": 45, "daylight_through_a_10_nm_film_percent": 26, "width_of_hyperbolic_range_eV": 0.0, "absorption_of_a_small_sphere_in_water_um2_per_um3": {"400 to 700 nm": 17, "700 to 1350 nm": 6.3}, "mean_interband_ε2_from_800_to_2500_nm": 19}, "ground_state": {"method": "r²SCAN", "program": "our DFT code", "energy_above_hull_meV_per_atom": 0, "magnetic_order_without_4f_moments": "none"}, "notes_on_the_results": {"notes": ["The free electrons' plasma energy is 4.77 eV (4.9 across c and 4.6 along c). The mean ε₁ first rises through zero at 1.29 eV, but with an ε₂ of 20 that is too damped to count as a plasmon. The lowest zero that is sharp, or has little loss, is the plasmon at 19.82 eV.", "Up to 8 eV, the mean ε₂ of the transitions between bands has local peaks of 23 at 1.0 eV and 6.6 at 5.4 eV. It is already over 1 at 0.3 eV, the lowest energy that is looked at, so no onset is given. A clear window, in which it stays under 1 just above the plasmon, is looked for only where the plasmon lies under 5 eV.", "At 633 nm, by axis, ε is −3.3 + 14i across c and 11 + 27i along c.", "The absorption of a small sphere of it in water has no strong, clear peak between 0.5 and 5 eV, but rises to 56 μm² per μm³ by 5 eV. The sphere's plasmon needs ε₁ near −3.5 and a small ε₂.", "From 0.77 eV to 2.38 eV, ε₁ is negative for one polarisation and positive for another, and that is the widest of several such stretches. But to count as hyperbolic it has to be larger in size than ε₂ in both, and no such range is 0.05 eV wide. Within that stretch it comes nearest at 1.96 eV, where ε is −3.3 + 14i across c and 11 + 27i along c."]}, "run_times": {"this_property": ["Our DFT code, r²SCAN single point with independent-particle optics (6 atoms, 972 k-points, 37 empty bands): 7.6 min on 4 vCPUs (AMD EPYC)."]}}